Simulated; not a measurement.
{"formula": "Mg2ZnO3", "space_group": "P-3m1", "property": "point defect", "of": {"defect": "Mg on Zn's site"}, "method": {"name": "DD-RSH-CAM supercell at one k-point, with the atoms held where r²SCAN left them after a search in PBEsol, and corrected for its size", "program": "VASP 6.6.1, with our DFT code for the band gap and the permittivities, and pydefect 0.10.1 for the correction", "known_error": "This sort of defect wasn't checked systematically, but donors' levels deeper than 0.1 eV were 0.4 eV from measured ones on average, and anion vacancies' 0.2 eV."}, "notes": ["Charges from +2 to −2 were calculated, in a supercell of 96 atoms whose images lie 10.4 Å apart. There, at one mean-value k-point, away from Γ, VASP relaxed 15 defect structures with PBEsol, and then, with r²SCAN, the best at each charge that the defect held. A relaxation stops, often at its first step in the second functional, once it is predicted to gain under 4 meV more in the first or 8 meV in the second, and that gain is counted. One that runs out of steps may have up to 50 meV left. The size correction (after Kumagai and Oba) uses a static permittivity of 12.3 to 14.2 by axis.", "An electron that might trap itself beside it wasn't sought. This Mg has no valence electron left to give once the defect's charge is 0, so at +2 the further holes are on the host's atoms. Only the nearest neighbours are listed, so longer bonds may be left out.", "In our tests on nine oxides of Zn, Cd or main-group metals, DD-RSH-CAM's gap was always wider than the measured one, by 0.7 eV on average. So this gap may be too wide, and levels may lie nearer one edge or both than is given.", "The remaining notes are on the crystal's structure and ground state.", "The gap in r²SCAN is typically 20 to 30% too narrow, by our tests."], "caution": "Some of these results are doubtful; see the notes after them.", "values": {"host_band_gap_eV": 6.71, "stable_charges": null, "transition_levels": [{"charges": "+2/0", "above_valence_band_eV": null, "below_conduction_band_eV": null}]}, "structure": {"cell": {"a": 2.991, "c": 7.307}, "sites": [["Mg", "2d", "1/3", "2/3", 0.3341], ["Zn", "1a", 0, 0, 0], ["O", "1b", 0, 0, 0.5], ["O", "2d", "1/3", "2/3", 0.8283]], "relaxed_in": "r²SCAN", "starting_structure": "a calculated one from the Materials Project"}, "ground_state": {"method": "r²SCAN", "program": "our DFT code", "energy_above_hull_meV_per_atom": 34, "magnetic_order": "none"}, "notes_on_the_results": {"notes": ["VASP then ran DD-RSH-CAM on three of the defect's structures and on the perfect cell, with the atoms held. Those are the states that were stable in r²SCAN or might become so, and the hybrid hasn't tested any other charge. The valence-band top is the perfect cell's highest level, moved by r²SCAN's step from its k-point to the true top, and the gap of 6.7 eV is DD-RSH-CAM's by our DFT code. DD-RSH-CAM's share of exact exchange falls from 100% at short range to 29% at long range, which is the inverse of the crystal's electronic permittivity, and is half way between at 0.3 Å.", "The study in r²SCAN has these doubts. A hole traps itself beside it by 0.53 eV, and in the perfect crystal by 0.51 eV, so the defect hardly binds it, and the energy and levels at a charge of +1 aren't counted. The hybrid ran only on its structures, so a level beside a charge of +1 isn't settled here either.", "As the Fermi level rises through the gap, the defect's charge seems to go from +2 to 0. (+2/0) isn't settled, and came out 0.67 eV above the valence-band top and 6.04 eV below the conduction-band bottom. It takes more than one electron at once (negative U), and there the charge +1 lies 0.13 eV higher. No negative state was found to be stable in the gap.", "Counting from the valence-band top, the study from r²SCAN's energies, in HSE06's gap of 5.0 eV, has (+1/0) at 0.53 eV. That puts (+1/0) 4.44 eV below HSE06's conduction-band bottom. That study's energy at a charge of +1 isn't plain r²SCAN's, whose self-interaction tends to spread a carrier. The trapped hole's energy is taken from its orbital, as calculated in the same structure without that carrier. Not all of that study's levels are settled.", "At a charge of 0, it has 6 O at 2.11 Å, where Zn had 6 O at 2.13 Å. At a charge of +2, it has 6 O at 1.95 to 2.17 Å, where Zn had 6 O at 2.13 Å, and lies 0.3 Å off the site.", "At a charge of +2, DD-RSH-CAM leaves a force of 1.6 eV/Å, net of any in the perfect cell, on an atom, so that state might gain up to some tenths of an eV by relaxing. With self-interaction taken out, the study in r²SCAN traps a hole 0.53 eV from the valence-band top, at a charge of +1. Methods can differ by half an eV or more on such a carrier, even on one structure.", "The remaining notes are on the crystal's structure and ground state.", "Learned potentials relaxed some other structures of this formula and put them higher, and DFT didn't calculate them, so one may still be lower."]}, "run_times": {"this_property": ["Our DFT code, r²SCAN DFPT permittivity and Born charges with their ground state (6 atoms, 243 k-points, further k-points of its own for the field's response): 9 s on 4 vCPUs (AMD EPYC).", "Our DFT code, RPA@r²SCAN dielectric matrix at one q-point with its ground state (6 atoms, 9 k-points, 508 empty bands, 150 eV screening cutoff): 5 s on 4 vCPUs (AMD EPYC).", "Our DFT code, DD-RSH-CAM single point (6 atoms, 147 k-points): 8 s on 16 vCPUs (Intel Xeon).", "Our DFT code, DD-RSH-CAM's screened stand-in single point with band energies (6 atoms, 147 k-points, bands at 3 k-points): 26 s on 16 vCPUs (AMD EPYC).", "Our DFT code, r²SCAN single point (6 atoms, 243 k-points): 3 s on 4 vCPUs (AMD EPYC 9R45).", "Our DFT code, HSE06 single point with band energies (6 atoms, 147 k-points, bands at 3 k-points): 15 s on 16 vCPUs (AMD EPYC).", "Our DFT code, r²SCAN single point with band energies (6 atoms, 400 k-points, bands at 4 k-points): 3 s on 4 vCPUs (AMD EPYC 9R45).", "Our DFT code, r²SCAN DFPT Γ-point phonons, permittivity and Born charges with their ground state (6 atoms, 243 k-points, further k-points of its own for the field's response): 12 s on 4 vCPUs (AMD EPYC 9R45).", "pydefect, finite-size charge corrections, 18 runs: 2 to 3 s each on 4 vCPUs (AMD EPYC), summing to 43 s.", "Its runs, timed or not, include those on the perfect crystal, and the semilocal search for the defect's structures."]}}